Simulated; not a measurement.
{"formula": "Fe2CoIr3", "space_group": "Cmmm", "property": "band gap", "method": {"name": "HSE06, without phonons or spin–orbit coupling", "program": "dft", "known_error": "In our tests HSE06 closed several narrow gaps, of up to 0.3 eV, and an optical one of 0.75 eV. A zero can also be false where the real crystal has a lower symmetry."}, "notes": ["The remaining notes are on the crystal's structure and ground state.", "r²SCAN puts the magnetic metals Cr, Fe and Co too low in energy beside many of their compounds, so one that has been made can seem unstable, most of all where that element is among its competing phases.", "r²SCAN can give a metal moments that are too large, or that the real one lacks, and can choose the wrong order."], "caution": "The crystal's structure or ground state is in some doubt; see the notes after the results.", "structure": {"cell": {"a": 4.228, "b": 12.681, "c": 5.915}, "sites": [["Fe", "2a", 0, 0, 0], ["Fe", "2d", 0, 0, 0.5], ["Fe", "4i", 0, 0.3335, 0], ["Co", "4j", 0, 0.3331, 0.5], ["Ir", "4l", 0, 0.5, 0.2506], ["Ir", "8n", 0, 0.167, 0.2513]], "relaxed_in": "r²SCAN", "starting_structure": "a calculated one from the Alexandria database"}, "values": {"band_gap_eV": 0.0}, "ground_state": {"method": "r²SCAN", "program": "dft", "energy_above_hull_meV_per_atom": 79, "band_gap_eV": 0.0, "band_gap_with_spin_orbit_eV": 0.0, "magnetic_order": "antiferromagnetic"}, "notes_on_the_results": {"notes": ["The remaining notes are on the crystal's structure and ground state.", "The crystal's relaxation moved far from the starting structure."]}, "run_times": {"this_property": ["HSE06 single point with band energies (24 atoms, 64 k-points, bands at 5 k-points, spin-polarised): 2.5 min on 32 vCPUs (Intel Xeon).", "HSE06 single point (24 atoms, 64 k-points, spin-polarised): 3.5 min on 16 vCPUs (Intel Xeon).", "Together these used 2.3 vCPU-hours."]}}